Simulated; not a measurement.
{"formula": "Ac2UNpN6", "space_group": "Fm-3m", "property": "relaxed structure and formation energy", "method": {"name": "r²SCAN", "program": "dft", "known_error": "On compounds of Pa to Cm in our tests, with or without rVV10, it missed over 50 measured formation enthalpies by 0.07 to 0.08 eV per atom and 147 volumes by 2.2% on average."}, "notes": ["A learned potential took the relaxation's first steps, and DFT finished it. No distortion of lower symmetry was looked for, except any that an order of spins or orbitals brings, so the crystal may be unstable against one.", "The values with spin–orbit coupling rest on a further run, with no atom moved and the spins started along c. All the others leave it out. With Pa to Cm we haven't tested the coupling's effect on the formation energy against measurement, and it can differ much between functionals and between programs.", "The hull is built from a list of measured and predicted phases of these elements, in the same method. Most of those were relaxed by a learned potential and then loosely by DFT, which in a few left the potential's cell as it was.", "In our tests the cohesive energies of Th to Cm missed by up to 1 eV per atom.", "Our list of phases has no other structure of this formula, so none was compared.", "A partly filled 5f shell has several states in r²SCAN, and a calculation can end in one that is up to 0.1 eV per atom above the lowest, with another gap and another ranking of the magnetic orders. In our tests against measurement, r²SCAN bound U₂N₃ too strongly, by 0.12 to 0.15 eV per atom, though it had UN's formation energy right.", "The moments on neptunium are the spins alone, without the orbital moment, which opposes the spin and is usually as large or larger. The real moments on neptunium, and their order, may be quite different, or they may vanish.", "Its two gaps alone don't show whether spin–orbit coupling has inverted the bands.", "With spin–orbit coupling a gap in r²SCAN is usually too narrow, unless the bands are inverted, so it needn't be nearer the real one than the gap without.", "r²SCAN can choose the wrong magnetic order, or give one to a crystal that really has none."], "caution": "Some of these results are doubtful; see the notes after them.", "structure": {"cell": {"a": 8.579}, "sites": [["Ac", "8c", 0.25, 0.25, 0.25], ["U", "4a", 0, 0, 0], ["Np", "4b", 0.5, 0.5, 0.5], ["N", "24e", 0.2507, 0, 0]], "relaxed_in": "r²SCAN", "before_relaxation": {"source": "a calculated one from the Alexandria database", "space_group": "Fm-3m", "cell": {"a": 8.606}, "sites": [["Ac", "8c", 0.25, 0.25, 0.25], ["U", "4a", 0, 0, 0], ["Np", "4b", 0.5, 0.5, 0.5], ["N", "24e", 0.2508, 0, 0]]}}, "values": {"formation_energy_eV_per_atom": -1.557, "energy_above_hull_meV_per_atom": 43, "cohesive_energy_eV_per_atom": 6.12, "band_gap_eV": 1.03, "gap_is_direct": false, "least_direct_gap_eV": 1.13, "density_g_per_cm3": 10.66, "volume_Å3_per_atom": 15.78, "magnetic_order": "ferromagnetic", "kind_of_order_is_decided_in_this_method": false, "net_moment_μB_per_formula_unit": 1.0, "formation_energy_with_spin_orbit_eV_per_atom": -1.598, "band_gap_with_spin_orbit_eV": 0.34, "dimensions_of_bonding": 3, "is_polar": false, "nearest_neighbours_Å": {"Np–N": 2.14, "U–N": 2.15, "Ac–N": 3.03}, "neighbours": {"Ac": "12 N at 3.03 Å, 4 Np at 3.71 Å and 4 U at 3.71 Å [AcN₁₂ cuboctahedron]", "U": "6 N at 2.15 Å and 8 Ac at 3.71 Å [UN₆ octahedron]", "Np": "6 N at 2.14 Å and 8 Ac at 3.71 Å [NpN₆ octahedron]", "N": "1 Np at 2.14 Å, 1 U at 2.15 Å and 4 Ac at 3.03 Å"}, "lowest_mixture_of_other_formulas": [{"formula": "AcNpN3", "space_group": "R-3c", "share_of_atoms": 0.5, "formation_energy_eV_per_atom": -1.541, "structure_is_by_analogy": true}, {"formula": "AcUN3", "space_group": "Pnma", "share_of_atoms": 0.5, "formation_energy_eV_per_atom": -1.658, "structure_is_by_analogy": true}], "energy_above_that_mixture_meV_per_atom": 43}, "notes_on_the_results": {"notes": ["Through its 12 N, Ac shares faces with 6 Ac, 4 U and 4 Np, and corners with 12 Ac. Through its 6 N, U shares faces with 8 Ac, and corners with 6 Np. Through its 6 N, Np shares faces with 8 Ac, and corners with 6 U.", "The formation energy is relative to fcc Ac, α-U, α-Np and N₂ molecules.", "Actinium, uranium and neptunium have no stable isotopes, so this crystal is radioactive.", "The magnetic order is undecided, since the lowest states are too close to rank with confidence.", "The gap depends on the order: in r²SCAN and on the same k-points, another state, with opposed spins and no net moment, has a gap that is 0.16 eV wider.", "The band gap runs from the top of the valence bands at Γ in the minority spin to the bottom of the conduction bands at Γ in the other. The least direct gap within one spin lies at Γ. r²SCAN puts the filled 5f levels of neptunium too high and the empty ones too low, so the real gap may be much wider than r²SCAN's."]}, "run_times": {"relaxation_and_ground_state": ["The learned potential PET-OMat, first guess at the structure, which DFT may not use (10 atoms): 8 s on 4 vCPUs (Intel Xeon).", "r²SCAN single point, 8 runs: from 11 s (10 atoms, 4×4×4 k-mesh, light settings) to 58 s (20 atoms, 32 k-points, spin-polarised, light settings) on 4 vCPUs, summing to 4.6 min.", "r²SCAN single point, 6 runs (spin-polarised): from 19 s (20 atoms, 256 k-points) to 4.0 min (40 atoms, 128 k-points) on 16 vCPUs, summing to 8.4 min.", "r²SCAN relaxation (10 atoms, 5×5×5 k-mesh, spin-polarised, 5 steps): 77 s on 4 vCPUs (Intel Xeon).", "r²SCAN single point with band energies, 3 runs (10 atoms, spin-polarised): from 12 s (4×4×4 k-mesh, bands at 8 k-points) to 81 s (8×8×8 k-mesh, bands at 32 k-points) on 4 vCPUs, summing to 2.0 min.", "r²SCAN+SOC single point with band energies (10 atoms, 4×4×4 k-mesh, bands at 8 k-points): 88 s on 4 vCPUs (AMD EPYC).", "r²SCAN+SOC single point with band energies (10 atoms, 4×4×4 k-mesh, with a search for the band edges over many further k-points): 1.8 min on 16 vCPUs (Intel Xeon).", "Together these used 3.3 vCPU-hours."]}}